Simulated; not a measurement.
{"formula": "LiCl", "space_group": "Fm-3m", "property": "an insulator's quasiparticle gap, as photoemission measures it", "method": {"name": "G₀W₀, starting from the crystal as relaxed in r²SCAN", "program": "dft", "settings": {"start": "r²SCAN"}, "as_run": ["G₀W₀ from r²SCAN, by the DFT code, on the structure that r²SCAN relaxed in the DFT code, with the screening's full dependence on frequency and without spin–orbit coupling or phonons."], "by_quantity": ["band gap, least direct gap: G₀W₀ from r²SCAN"], "in_general": "One step of many-body perturbation theory corrects a starting functional's band edges for screened exchange and correlation. Excitons, phonons and spin–orbit coupling, which usually lower absorption edges, are left out. Started from r²SCAN it averaged 0.1 eV above 24 simple solids' measured gaps, and started from HSE06 0.3, scattering by 0.2. From r²SCAN, shallow filled d levels left gaps too narrow, by 1.4 eV in CuCl and 0.5 in ZnO, probably partly because our basis is incomplete. The DFT code calculates the quasiparticle levels. Our own scripts extrapolate them in plane waves and k-points, interpolate the corrections onto the crystal's denser bands, and for heavy atoms may estimate spin–orbit coupling from its effect in r²SCAN."}, "notes": ["G₀W₀ from r²SCAN, by the DFT code, on the structure that r²SCAN relaxed in the DFT code, with the screening's full dependence on frequency and without spin–orbit coupling or phonons."], "caution": "Some of these results are doubtful; see the notes after them.", "values": {"band_gap_by_G₀W₀_from_r²SCAN_in_eV": 9.55, "least_direct_gap_by_G₀W₀_from_r²SCAN_in_eV": 9.55, "excess_of_the_least_direct_gap_over_the_band_gap_by_G₀W₀_from_r²SCAN_in_eV": 0}, "structure": {"cell": {"a": 5.113}, "sites": [["Li", "4a", 0, 0, 0], ["Cl", "4b", 0.5, 0.5, 0.5]], "relaxed_in": "r²SCAN", "starting_structure": "a measured one from the Crystallography Open Database"}, "notes_on_the_results": {"notes": ["Band gap by G₀W₀: 9.55 eV, direct, at Γ. Other k-points, in another valley or along a flat band, lie so near an edge in energy that whether the gap is direct is too close to tell. Taken at face value, the valence band is about as high at a point near k = (0.17, 0.17, 0) as at Γ. Here k is in the reciprocal axes of the conventional cell.", "In r²SCAN, G₀W₀'s two edge states lie 7.29 eV apart. With bare exact exchange in place of r²SCAN's exchange and correlation they would lie 15.2 eV apart, so screening takes back 5.6 eV. The quasiparticles' weights Z are 0.82 at the top and 0.86 at the bottom.", "Convergence: 128 k-points, with the screening and the empty bands cut off at 100 eV, give an unconverged 9.23 eV. Extrapolating the mesh, from 64 and 128 points, changes that by 0.00 eV. Extrapolating the basis, by runs with harder PAW files and cutoffs of up to 600 eV on a coarser mesh, changes it by +0.32 eV. The numerical error is about ±0.06 eV, mostly from the basis."], "on_the_method": {"caveats": ["The numerical error is about ±0.06 eV, mostly from the basis."], "uncertainty_of_the_calculation": {"band gap": "0.06 eV"}}}, "run_times": {"this_calculation": ["G₀W₀@r²SCAN quasiparticle energies with their ground state, 6 runs (2 atoms): from 1 s (16 k-points, 81 bands, 100 eV screening cutoff) to 60 s (16 k-points, 1,120 bands, 600 eV screening cutoff) on 4 vCPUs (Intel Xeon), summing to 96 s.", "r²SCAN single point with band energies (2 atoms, 7×7×7 k-mesh, bands at 5 k-points): 1 s on 4 vCPUs (Intel Xeon).", "Together these used 6.5 vCPU-minutes."]}}